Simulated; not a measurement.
{"formula": "C12H11N3O4", "space_group": "P2_1", "property": "orbital make-up of the electronic states", "method": {"name": "r²SCAN+rVV10, with Löwdin's projections of the states", "program": "our DFT code", "known_error": "In our tests on 61 crystals, our DFT code and VASP agreed within 0.05 eV on a centre and 1 point on a share nine times in ten, but another choice of orbitals often changes a share by 10 to 60% of itself, and typically moves a centre by 0.1 eV, or by 0.3 for an early metal's d and 0.7 for a metal's p."}, "notes": ["Our DFT code projects the states on free atoms' orbitals, made orthogonal by Löwdin's method, and our own script averages over energy, so counts and shares are approximate.", "A shell's centre is the mean energy of the middle 80% of its filled states, over all its element's atoms, and its marks are the means around their 10% and 90% points. Its count includes its share of the bonds, so a formally empty shell has one too.", "Energies are from the valence-band top, and states are counted down to −12 eV. A shell may have gaps between its marks, so its centre is a mean and needn't be a level. Weight in a distant band can pull a mark far out, and the centre too.", "The shares of the highest filled and the lowest empty state are means over any states that are degenerate with them. Those within 0.3 eV can differ, since a flatter band nearby can outweigh that state.", "The rest of the states lies in shells that aren't named, such as most elements' outer s, or in no orbital, as between the atoms."], "caution": "Some of these results are doubtful; see the notes after them.", "structure": {"cell": {"a": 7.603, "b": 6.789, "c": 11.013, "beta": 99.39}, "sites": [["C", "2a", 0.0579, 0, 0.2546], ["C", "2a", 0.0943, 0.8766, 0.3562], ["C", "2a", 0.0957, 0.9481, 0.1395], ["C", "2a", 0.1724, 0.6958, 0.3419], ["C", "2a", 0.1745, 0.7667, 0.1271], ["C", "2a", 0.2145, 0.6402, 0.2278], ["C", "2a", 0.2876, 0.1626, 0.7007], ["C", "2a", 0.3046, 0.445, 0.2144], ["C", "2a", 0.3311, 0.2647, 0.809], ["C", "2a", 0.3312, 0.2382, 0.5906], ["C", "2a", 0.4215, 0.4466, 0.8098], ["C", "2a", 0.4234, 0.4115, 0.5953], ["H", "2a", 0.0582, 0.92, 0.4433], ["H", "2a", 0.0641, 0.0478, 0.0624], ["H", "2a", 0.1991, 0.5949, 0.4187], ["H", "2a", 0.2059, 0.723, 0.0386], ["H", "2a", 0.2171, 0.024, 0.7005], ["H", "2a", 0.2944, 0.2116, 0.8941], ["H", "2a", 0.2919, 0.166, 0.503], ["H", "2a", 0.4223, 0.5159, 0.9887], ["H", "2a", 0.4642, 0.4775, 0.5149], ["H", "2a", 0.4595, 0.1439, 0.2978], ["H", "2a", 0.4644, 0.1861, 0.0963], ["O", "2a", 0.0646, 0.7296, 0.6292], ["O", "2a", 0.0683, 0.7933, 0.8222], ["O", "2a", 0.3333, 0.3972, 0.1089], ["O", "2a", 0.3454, 0.3427, 0.3103], ["N", "2a", 0.0303, 0.6873, 0.7314], ["N", "2a", 0.4646, 0.5582, 0.9092], ["N", "2a", 0.4676, 0.5105, 0.7022]], "relaxed_in": "r²SCAN+rVV10", "starting_structure": "a measured one from the Crystallography Open Database"}, "values": {"filled_shells": {"C 2p": {"electrons_per_atom": 2.7, "centre_eV": -5.03, "lower_mark_eV": -9.7, "upper_mark_eV": -1.3}, "H 1s": {"electrons_per_atom": 0.6, "centre_eV": -6.4, "lower_mark_eV": -10.2, "upper_mark_eV": -3.5}, "O 2p": {"electrons_per_atom": 4.5, "centre_eV": -3.29, "lower_mark_eV": -8.2, "upper_mark_eV": -0.8}, "N 2p": {"electrons_per_atom": 3.2, "centre_eV": -6.34, "lower_mark_eV": -10.1, "upper_mark_eV": -1.1}}, "shares_within_0.3_eV_of_the_valence_band_top_percent": {"C 2p": 52, "N 2p": 43, "O 2p": 4, "the rest": 1}, "shares_within_0.3_eV_of_the_conduction_band_bottom_percent": {"O 2p": 42, "C 2p": 31, "N 2p": 24, "the rest": 3}, "shares_of_the_highest_filled_state_percent": {"C 2p": 50, "N 2p": 43, "O 2p": 5, "the rest": 1}, "shares_of_the_lowest_empty_state_percent": {"O 2p": 41, "C 2p": 32, "N 2p": 23, "the rest": 3}}, "ground_state": {"method": "r²SCAN+rVV10", "program": "our DFT code", "energy_above_hull_meV_per_atom": 291, "magnetic_order": "none"}, "notes_on_the_results": {"notes": ["What a shell has below the lowest energy that is counted, as in the 2s bands of N, O and F, is left out, so its count can be short. That limit may run through a band here, so the marks and centres of H 1s and N 2p may depend on it.", "The remaining notes are on the crystal's structure and ground state.", "In our tests on crystals of molecules, so narrow a gap in r²SCAN+rVV10 was typically 25 to 40% narrower than HSE06's, which may itself be too narrow."]}, "run_times": {"this_property": ["Our DFT code, r²SCAN+rVV10 single point with density of states (60 atoms, 48 k-points, 320-point k-mesh for the density of states): 94 s on 16 vCPUs (AMD EPYC)."]}}